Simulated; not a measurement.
{"formula": "CeC2", "space_group": "I4/mmm", "property": "a calculation that gave no result", "of": {"calculation": "a search for hops in a learned potential", "settings": {"ion": "C", "by": "interstitial"}}, "method": {"name": "a search for hops in a learned potential, for the crystal as relaxed in r²SCAN", "program": "UPET 0.3.1, and the DFT code"}, "notes": ["The remaining notes are on the crystal's structure and ground state.", "r²SCAN leaves the 4f electron of trivalent Ce at the Fermi level, which can make an insulator a metal. A partly filled 4f shell has several states in r²SCAN, and a calculation can end in one that is up to 0.1 eV per atom above the lowest.", "r²SCAN can give a metal moments that are too large, or that the real one lacks, and can choose the wrong order."], "structure": {"cell": {"a": 3.812, "c": 6.394}, "sites": [["Ce", "2a", 0, 0, 0], ["C", "4e", 0, 0, 0.3984]], "relaxed_in": "r²SCAN", "starting_structure": "a measured one from the Crystallography Open Database"}, "ground_state": {"method": "r²SCAN", "program": "dft", "energy_above_hull_meV_per_atom": 0, "magnetic_order": "antiferromagnetic"}, "notes_on_the_results": {"notes": ["No barrier is given for interstitial C in all three directions, since the search in the learned potential failed to reach the saddle of a hop that may decide the barrier. So DFT had no sound path to calculate. The search ran in the learned potential PET-OMat, in a supercell of 48 atoms that repeats every 10.0 Å, with the crystal's lattice held. The interstitial and its saddles were then relaxed again in a cell of 288 atoms (16.7 Å), whose energies are given. The interstitial is at (0.17, 0.33, 0.25), with 2 C at 1.37 Å. Energies are counted from the interstitial's lowest form. The lowest hops are one of 0.92 Å along ⟨110⟩, with its saddle at 0.03 eV; one of 1.26 Å along a, at 0.56 eV; one in which 2 atoms move together, by 2.78 and 2.66 Å, at 1.16 eV; one in which 2 atoms move, but not in step, by 3.44 and 1.71 Å, at 1.21 eV; another in which 2 atoms move together, by 2.78 and 2.66 Å, at 1.65 eV. Of 40 candidate hops, 21 were followed to a saddle. The search dropped 1 of the 40 beforehand, for lying over about 5 eV halfway or for sliding to another resting place. As the potential relaxes them, without DFT, the hops that it followed to a saddle cross the crystal in all three directions at 1.16 eV, which is at best an upper limit. That figure doesn't count as a value. Halfway along, and roughly relaxed by the potential in the smaller cell, one hop whose saddle wasn't reached lies at 1.12 eV. The search broke down there, so that is no result. Its band had its highest image at 2.11 eV when given up, which is no result either. Every barrier, place, length and energy here, but the perfect crystal's, comes from structures that the learned potential relaxed and DFT didn't. Fixed settings of the search for hops, unless a run says otherwise: BFGS relaxes the defect's forms to 0.015 eV/Å or for 150 steps, whichever comes first. Each hop is first relaxed halfway along, in up to 5 of the roomiest ways past the atoms in between. Only hops that may bear on a barrier, and a few more, get a band, by one of those ways. Another way gets one only if its middle lies below that band's top, so a lower way can be missed. A band starts with 5 to 9 images between its ends, and has springs of 1 eV/Å² and the improved tangent. FIRE moves it to 0.3 eV/Å or for 25 steps, and then, with its top image climbing and looser limits for the others, to 0.04 eV/Å or for 80 steps. A band that passes a resting place is split there. A top image that hasn't settled is then moved on its own, by BFGS. A hop is given up if its ends relax to other places, if over 0.12 eV/Å is left on its top image, or if an atom jumps over 2.2 Å between images. In a larger cell BFGS relaxes each form and saddle to 0.01 eV/Å or for 110 steps, with a saddle kept from moving along its unstable mode, or along its band if none is found. It counts as lost there if its fastest atom's distance to one of its 4 nearest neighbours changes by over 0.3 Å. Any band still running 120 minutes into the search is stopped, and so is any relaxation at 180 minutes. Fixed settings of the denser bands in PET-OMat: up to 12 hops that still have no saddle, and may decide the easiest path or the barrier that was asked for, get such bands from two starts, and keep the lower. Those have 7 to 35 images between their ends, whatever number the run has set, and springs of 5 eV/Å². FIRE moves them whole for up to 250 steps, and only then do their top images climb, by BFGS. They are given up 220 minutes into the search, and in this potential the search's other two limits on time are 180 minutes longer than usual. In the supercell the potential has 0.56 eV for the saddle that limits its own easiest path, and on the same structures, with no atom moved, a second potential, MACE-MPA-0, has 0.92 eV."]}, "run_times": {"this_calculation": ["The learned potential PET-OMat, relaxations and nudged elastic bands for an interstitial's hops, then single points of the smaller cell in MACE-MPA-0 (49 atoms, at least 21 paths, minima and saddles relaxed again with 289 atoms): 4.0 h on 16 vCPUs (Intel Xeon)."]}}